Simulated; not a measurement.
{"formula": "LaCuSi", "space_group": "P6_3/mmc", "property": "Seebeck coefficient against doping and temperature", "of": {"carriers": "holes"}, "method": {"name": "Boltzmann equation at a constant relaxation time, on r²SCAN's bands with spin–orbit coupling", "program": "Our DFT code and BoltzTraP2 26.3.1", "known_error": "In our tests on six undoped semimetals at 300 K, it had the wrong sign in four, and missed the measured coefficients by 9 to 177 μV/K. In later tests with our DFT code on ScAs and WSi₂, whose bands overlap by over 1 eV, it had the right signs, and missed their small coefficients by up to 7 μV/K. Our only test on a doped crystal whose bands overlap by over 0.1 eV in r²SCAN was Cu₃SbSe₄, which is really a semiconductor, and there it missed measured coefficients by up to 340 μV/K. Our checks add no k-points between the lines that a note describes, so a value can occasionally be off by several times what they show, above all where many bands cross near an edge, as in a supercell."}, "notes": ["Each mass is that of one parabolic band with as many holes and the same conductivity or Seebeck coefficient. Those are of the holes alone, and count the undoped crystal's own among them.", "The values without an axis are for grains of all orientations side by side.", "While one sign of carrier conducts, the coefficient depends on how the relaxation time changes with energy, and not on its length. The second set of values has scattering in proportion to the density of states, which in doped crystals missed measurements by more, nearly always falling short, and sometimes had the wrong sign. Among undoped semimetals it had the measured sign in CoSi, NbP, NbAs, TaAs and ScAs, but on r²SCAN's bands not in Fe₂VAl.", "Doping only moves the Fermi level in the static crystal's bands, which is crude at 10²¹ per cm³. Phonon drag and polarons are left out, and whether the crystal can be so doped or so heated isn't calculated."], "caution": "Some of these results are doubtful; see the notes after them.", "values": {"net_doping_per_cm3": [1e+18, 1e+19, 1e+20, 1e+21], "seebeck_coefficient_microvolt_per_K": {"300 K": [-9, -9, -9, -2], "600 K": [-15, -15, -14, -6], "900 K": [-16, -16, -15, -3]}, "seebeck_coefficient_with_scattering_by_density_of_states_microvolt_per_K": {"300 K": [21, 21, 21, 12], "600 K": [32, 32, 31, 14], "900 K": [30, 30, 29, 13]}, "seebeck_coefficient_by_axis_microvolt_per_K": {"a": {"300 K": [-8, -8, -7, 0], "600 K": [-12, -12, -12, -3], "900 K": [-12, -11, -11, 1]}, "c": {"300 K": [-20, -20, -20, -24], "600 K": [-35, -35, -36, -37], "900 K": [-53, -52, -52, -40]}}, "conductivity_over_relaxation_time_1e18_per_ohm_m_s": {"300 K": [110, 110, 110, 110], "600 K": [120, 120, 110, 110], "900 K": [120, 120, 120, 110]}, "conductivity_over_relaxation_time_by_axis_1e18_per_ohm_m_s": {"a": {"300 K": [150, 150, 150, 140], "600 K": [150, 150, 150, 150], "900 K": [160, 160, 160, 160]}, "c": {"300 K": [39, 39, 38, 30], "600 K": [37, 37, 37, 30], "900 K": [37, 37, 36, 32]}}, "undoped_seebeck_coefficient_microvolt_per_K": {"300 K": -9, "600 K": -15, "900 K": -16}, "undoped_seebeck_coefficient_with_scattering_by_density_of_states_microvolt_per_K": {"300 K": 21, "600 K": 32, "900 K": 30}, "undoped_seebeck_coefficient_by_axis_microvolt_per_K": {"a": {"300 K": -8, "600 K": -12, "900 K": -12}, "c": {"300 K": -20, "600 K": -35, "900 K": -53}}, "undoped_conductivity_over_relaxation_time_1e18_per_ohm_m_s": {"300 K": 110, "600 K": 120, "900 K": 120}, "undoped_conductivity_over_relaxation_time_by_axis_1e18_per_ohm_m_s": {"a": {"300 K": 150, "600 K": 150, "900 K": 160}, "c": {"300 K": 39, "600 K": 37, "900 K": 37}}, "undoped_carriers_of_each_sign_per_cm3": {"300 K": 1.1e+21, "600 K": 1.2e+21, "900 K": 1.4e+21}, "fermi_level_below_the_valence_band_top_eV": {"300 K": [0.8, 0.81, 0.81, 0.89], "600 K": [0.82, 0.82, 0.83, 0.9], "900 K": [0.84, 0.84, 0.85, 0.91]}, "conductivity_mass_in_electron_masses": {"300 K": [0.44, 0.44, 0.44, 0.5], "600 K": [0.46, 0.46, 0.47, 0.53], "900 K": [0.51, 0.51, 0.52, 0.58]}, "seebeck_mass_in_electron_masses": {"300 K": [0.51, 0.51, 0.51, 0.58], "600 K": [0.55, 0.55, 0.55, 0.58], "900 K": [0.63, 0.63, 0.64, 0.72]}, "overlap_of_these_bands_eV": 1.08}, "structure": {"cell": {"a": 4.215, "c": 8.391}, "sites": [["La", "2a", 0, 0, 0], ["Cu", "2c", "1/3", "2/3", 0.25], ["Si", "2d", "1/3", "2/3", 0.75]], "relaxed_in": "r²SCAN", "starting_structure": "a measured one from the Crystallography Open Database"}, "ground_state": {"method": "r²SCAN", "program": "our DFT code", "energy_above_hull_meV_per_atom": 0, "magnetic_order": "none"}, "notes_on_the_results": {"notes": ["The undoped crystal's own electrons and holes change the coefficient by 10 μV/K or more up to 10²¹ per cm³ at 300 K, up to 10²¹ at 600 K and up to 10²¹ at 900 K, and the second set's often at heavier doping and lower temperature too. Those values, of which some even have their sign reversed, hang on the overlap, and on giving electrons and holes the same relaxation time. r²SCAN can close a real gap. HSE06 gives these bands no gap.", "The bands have an overlap of 1.08 eV, against an overlap of 1.08 eV without spin–orbit coupling. A narrow gap or an overlap can change much with the method, and these results with it. r²SCAN puts empty f bands too low and filled ones too high, so these results would be unreliable if the narrow f bands of La lay near a band edge, which this calculation doesn't tell.", "Within 0.3 eV of their top, the valence bands have maxima at Γ (one valley).", "The sums count the calculated bands' states within 1.2 eV of the band edges, with BoltzTraP2's limit on the Fermi function's argument (fd._FD_XMAX) set to 60. For the second set, our script finds the mean squared velocity at each energy in bins of 0.005 meV, on up to eight randomly shifted k-meshes.", "BoltzTraP2 interpolated the bands from 3,193 k-points that symmetry leaves distinct, and misses further points in and around the overlap by about 2 meV. The crystal's lattice planes lie up to 8.4 Å apart, so each k-point near a band edge was put on a line of 20 across the zone, at right angles to those planes. As a check, the sums were repeated with lines of half as many, and with a Fourier series that is smoother from one line to the next, and on a coarser mesh of the interpolated bands, each time with other random shifts. That changes the given tables of Seebeck coefficients and conductivities by 5% or less, with a coefficient's size taken as at least 86 μV/K and at most 500.", "If the real crystal has a gap, even HSE06 may leave it too narrow or closed, since the structure was relaxed without one, which can move the bonds that set it.", "The undoped values hang on the overlap, and the coefficient above all on the assumption that electrons and holes have the same relaxation time. At 300, 600 and 900 K the two sets disagree even in its sign, so the bands alone don't settle it.", "No doping that was calculated gives the coefficient the carriers' own sign, so they have no power factor.", "The remaining notes are on the crystal's structure and ground state.", "An estimate puts this formula's other structure higher. It rests on a stored DFT result in VASP's r²SCAN, shifted by a fit to the scale of our DFT code's r²SCAN. Only the shift depends on a structure that a learned potential relaxed."]}, "run_times": {"this_property": ["Our DFT code, r²SCAN+SOC single point with band energies, 4 runs (6 atoms, 500 k-points): from 12 s (bands at 36 k-points) to 26 s (bands at 262 k-points) on 16 vCPUs (AMD EPYC), summing to 86 s.", "Our DFT code, r²SCAN+SOC single point with band energies, 10 runs (6 atoms, 500 k-points, bands at 246 k-points): 47 s to 3.8 min each on 4 vCPUs (Intel Xeon), summing to 19 min.", "BoltzTraP2, band interpolation and Boltzmann transport, 3 runs (6 atoms, 11 bands): from 4.5 min to 5.3 min (both of those: 3,193 irreducible k-points) on 16 vCPUs, summing to 15 min.", "BoltzTraP2, band interpolation and Boltzmann transport (6 atoms, 11 bands, 3,193 irreducible k-points): 2.5 min on 4 vCPUs (AMD EPYC).", "BoltzTraP2, band interpolation and search for valleys (6 atoms, 11 bands, 739 irreducible k-points): 40 s on 4 vCPUs (AMD EPYC).", "Together these used 5.8 vCPU-hours."]}}